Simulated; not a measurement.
{"formula": "Ba3LaY2Cu6O14", "space_group": "Fmm2", "property": "orbital make-up of the electronic states", "method": {"name": "r²SCAN, with Löwdin's projections of the states", "program": "our DFT code", "known_error": "In our tests on 61 crystals, our DFT code and VASP agreed within 0.05 eV on a centre and 1 point on a share nine times in ten, but another choice of orbitals often changes a share by 10 to 60% of itself, and typically moves a centre by 0.1 eV, or by 0.3 for an early metal's d and 0.7 for a metal's p."}, "notes": ["Our DFT code projects the states on free atoms' orbitals, made orthogonal by Löwdin's method, and our own script averages over energy, so counts and shares are approximate.", "A shell's centre is the mean energy of the middle 80% of its filled states, over all its element's atoms, and its marks are the means around their 10% and 90% points. Its count includes its share of the bonds, so a formally empty shell has one too.", "What a shell has below the lowest energy that is counted, as in the 2s bands of N, O and F, is left out, so its count can be short.", "Energies are from the Fermi level, and states are counted down to −12 eV, or −17 for Ba 5p. A shell may have gaps between its marks, so its centre is a mean and needn't be a level. Weight in a distant band can pull a mark far out, and the centre too.", "Densities of states are of both spins, and are converged to about 5%, except beside narrow peaks and in dips. Those at the Fermi level are averaged over about 0.1 eV, so beside a steep edge they take in its tail.", "The rest of the states lies in shells that aren't named, such as most elements' outer s, or in no orbital, as between the atoms. Most metals' empty p shells aren't projected on, so their neighbours' counts and shares take in part of that weight.", "The empty d shell of Ba is projected on for the shares, and not for the counts.", "The d shells of Ba, La and Y are wide enough to take in part of the neighbours' states, so their weight in the filled states and at the Fermi level can be too high.", "The f shell of La is empty in the free atom, so its count is mixed in from other states, and its weight in the filled states and at the Fermi level depends much on the projection.", "These states are calculated without spin–orbit coupling, which would split Ba 5p.", "The remaining notes are on the crystal's structure and ground state.", "Without a U, r²SCAN can turn an insulating oxide or halide with moments into a metal.", "r²SCAN can give a metal moments that are too large, or that the real one lacks, and can choose the wrong order."], "structure": {"cell": {"a": 7.59, "b": 7.774, "c": 23.105}, "sites": [["Ba", "4a", 0, 0, 0], ["Ba", "4a", 0, 0, 0.1852], ["Ba", "4a", 0, 0, 0.5023], ["La", "4a", 0, 0, 0.6845], ["Y", "4a", 0, 0, 0.3444], ["Y", "4a", 0, 0, 0.8415], ["Cu", "8b", 0.25, 0.25, 0.0947], ["Cu", "8b", 0.25, 0.25, 0.2704], ["Cu", "8b", 0.25, 0.25, 0.4128], ["O", "8b", 0.25, 0.25, 0.0149], ["O", "8b", 0.25, 0.25, 0.1748], ["O", "8c", 0, 0.2186, 0.7725], ["O", "8c", 0, 0.2435, 0.3997], ["O", "8d", 0.2166, 0, 0.6004], ["O", "8d", 0.2693, 0, 0.7801], ["O", "8d", 0.2419, 0, 0.9045]], "relaxed_in": "r²SCAN", "starting_structure": "a calculated one from the Materials Project"}, "values": {"filled_shells": {"Ba 5p": {"electrons_per_atom": 5.9, "centre_eV": -11.4, "lower_mark_eV": -11.8, "upper_mark_eV": -9.9}, "La 5d": {"electrons_per_atom": 1.2, "centre_eV": -3.36, "lower_mark_eV": -5.9, "upper_mark_eV": -1.4}, "La 4f": {"electrons_per_atom": 0.2, "centre_eV": -2.46, "lower_mark_eV": -5.0, "upper_mark_eV": -1.1}, "Y 4d": {"electrons_per_atom": 1.2, "centre_eV": -3.95, "lower_mark_eV": -6.1, "upper_mark_eV": -1.8}, "Cu 3d": {"electrons_per_atom": 9.2, "centre_eV": -2.94, "lower_mark_eV": -5.2, "upper_mark_eV": -1.2}, "O 2p": {"electrons_per_atom": 5.1, "centre_eV": -3.17, "lower_mark_eV": -5.7, "upper_mark_eV": -1.1}}, "states_at_the_fermi_level_per_eV_per_atom": 0.061, "mean_states_per_eV_per_atom_in_ranges_from_the_fermi_level": {"−1.5 to 0 eV": 0.66, "−0.3 to 0 eV": 0.12, "0 to 0.3 eV": 0.054, "0 to 1.5 eV": 0.15}, "shares_at_the_fermi_level_percent": {"O 2p": 45, "Cu 3d": 43, "Ba 5d": 2, "La 5d": 1, "the rest": 10}, "states_at_the_fermi_level_per_eV_per_atom_of_its_element": {"Ba 5d": 0.008, "La 5d": 0.013, "La 4f": 0.004, "Y 4d": 0.002, "Cu 3d": 0.11, "O 2p": 0.051}}, "ground_state": {"method": "r²SCAN", "program": "our DFT code", "energy_above_hull_meV_per_atom": 13, "magnetic_order": "antiferromagnetic"}, "notes_on_the_results": {"notes": ["Within 1.5 eV of the Fermi level the density of states, per eV and atom and averaged over about 0.1 eV, is highest (1.54) at −1.45 eV. Within 1.5 eV of the Fermi level it is lowest (0.053) at +0.20 eV."]}, "run_times": {"this_property": ["Our DFT code, r²SCAN single point with density of states, 2 runs (26 atoms, 7×7×7 k-mesh, 13×13×13 k-mesh for the density of states, spin-polarised): 16 to 19 min each on 16 vCPUs (AMD EPYC).", "Of these, the runs added for the analysis of the shells (methods run: r²SCAN) used 4.3 vCPU-hours.", "Of these, the runs added for the analysis of the Fermi level (methods run: r²SCAN) used 5.0 vCPU-hours.", "A calculation may also rest on runs that weren't added for it."]}}